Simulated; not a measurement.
{"formula": "BaFe(BO3)2", "space_group": "P-1", "property": "dielectric response", "method": {"name": "r²SCAN+U (U = 2.5 eV on Fe) finite displacements for the vibrations and the Born charges, by forces and Berry phases, and HSE06 perturbation theory for the electronic permittivity, at 0 K, in its magnetic order", "program": "dft", "known_error": "In our tests of this method on magnetic insulators in which HSE06 gave a value, most of them with a U, the electronic permittivity was typically 5% from the measured one (12 crystals, whose mean errors reached 10%), and the static one typically 7% (15, many measured at room temperature, whose mean errors reached 21%)."}, "notes": ["Perturbation theory here doesn't take r²SCAN with spin, so the electronic permittivity is HSE06's, on the same structure.", "The indices and the reflectance, at normal incidence, hold well below the gap and above the vibrations, and the polarisability is by Clausius and Mossotti's relation. A single permittivity is a mean over directions, and the single index and the reflectance follow from the mean electronic permittivity. The principal indices are listed lowest first, and the birefringence is their spread.", "Tensors have x along a and y in the plane of a and b, and a Born tensor is that of the atom at its site's listed position, with a row for each direction of the field. An element's sites are numbered in the structure's order.", "The listed frequencies are harmonic, at Γ and transverse, with each degenerate set given once. Stability away from Γ wasn't calculated.", "The remaining notes are on the crystal's structure and ground state.", "In our tests on oxides, the gap in r²SCAN with a U missed measured ones by 0.5 eV on average, and was about as often too wide as too narrow.", "r²SCAN+U can choose the wrong magnetic order, or give one to a crystal that really has none."], "caution": "Some of these results are doubtful; see the notes after them.", "values": {"static_permittivity": 15.2, "electronic_permittivity": 5.31, "ionic_permittivity": 9.88, "refractive_index": 2.31, "principal_refractive_indices": [1.815, 2.239, 2.763], "birefringence": 0.947, "reflectance_below_the_gap": 0.156, "electronic_polarisability_Å3_per_formula_unit": 17.1, "static_permittivity_tensor": [[18.8, -2.4, 0.8], [-2.4, 15.1, -1.1], [0.8, -1.1, 11.6]], "electronic_permittivity_tensor": [[7.05, -1.08, 0.23], [-1.08, 5.29, -0.77], [0.23, -0.77, 3.6]], "born_charges_e": [{"site": "Ba", "mean": 3.11, "tensor": [[2.66, -0.34, 0.43], [0.02, 2.62, -1.23], [-0.03, -0.05, 4.04]]}, {"site": "Fe", "mean": 3.53, "tensor": [[3.95, -1.09, -1.0], [0.71, 4.76, 2.13], [-0.08, -0.15, 1.89]]}, {"site": "B", "mean": 2.41, "tensor": [[4.35, 2.56, -0.08], [-1.18, 2.57, 0.21], [0.36, -0.12, 0.31]]}, {"site": "O1", "mean": -1.69, "tensor": [[-2.89, -0.56, -0.6], [0.27, -1.06, 0.35], [0, 0.13, -1.1]]}, {"site": "O2", "mean": -1.72, "tensor": [[-2.44, -1.63, 1.03], [-0.35, -1.68, -0.43], [0.23, -0.12, -1.03]]}, {"site": "O3", "mean": -2.33, "tensor": [[-2.32, 0.34, -0.07], [0.88, -3.52, -0.58], [-0.54, 0.21, -1.15]]}], "infrared_active_frequencies_cm-1": [99, 104, 110, 230, 240, 267, 273, 378, 417, 578, 604, 709, 948, 1122, 1252], "permittivity_that_each_adds": [1.24, 1.28, 1.72, 0.72, 0.47, 0.32, 1.35, 1.37, 0.4, 0.0, 0.03, 0.07, 0.02, 0.62, 0.27], "other_optical_frequencies_cm-1": [139, 166, 217, 295, 324, 370, 566, 583, 735, 927, 1110, 1264], "highest_polar_longitudinal_frequency_cm-1": 1375}, "structure": {"cell": {"a": 4.835, "b": 4.971, "c": 6.354, "alpha": 91.69, "beta": 111.01, "gamma": 118.51}, "sites": [["Ba", "1a", 0, 0, 0], ["Fe", "1g", 0, 0.5, 0.5], ["B", "2i", 0.4562, 0.2353, 0.6834], ["O", "2i", 0.227, 0.3185, 0.6993], ["O", "2i", 0.2356, 0.5265, 0.3121], ["O", "2i", 0.3978, 0.9462, 0.7082]], "relaxed_in": "r²SCAN+U (U = 2.5 eV on Fe)", "starting_structure": "a calculated one from the Alexandria database"}, "ground_state": {"method": "r²SCAN+U", "program": "dft", "energy_above_hull_meV_per_atom": 85, "magnetic_order": "antiferromagnetic", "kind_of_order_is_decided_in_this_method": false}, "notes_on_the_results": {"notes": ["Of the 9.88 that the ions add to the mean permittivity, 1.72 comes from the vibration at 110 cm⁻¹ (kinetic energy 51% Ba, 35% O and 10% Fe), 1.37 from that at 378 cm⁻¹ (53% Fe and 43% O) and 1.35 from that at 273 cm⁻¹ (62% O and 27% Fe). The lowest vibration that adds 0.1 or more is at 99 cm⁻¹ (53% Ba, 29% O and 13% Fe), and adds 1.24. The polar vibrations' mean frequency, weighted by what each adds and taken over inverse squares, is 149 cm⁻¹.", "The lowest optical vibration's kinetic energy is 53% Ba, 29% O and 13% Fe, and the highest one's 71% B and 29% O.", "Where the gap without exact exchange is narrow or closed, as it is here, HSE06's electronic permittivity can be far off.", "The structure's symmetry forbids piezoelectricity.", "For comparison, the crystal was relaxed again and calculated wholly in PBEsol, with a U of 3.5 eV on Fe. Its volume there is 1.5% smaller. Its gap on the k-mesh is then 0.56 eV. That gives a mean electronic permittivity of 6.62 and a static one of 16.4, with the lowest vibration at 93 cm⁻¹. That relaxation, and any run in PBEsol with phonons or Berry phases, count in this record's times, but not in its values.", "The remaining notes are on the crystal's structure and ground state.", "The crystal's relaxation began in space group R-3 with 10 atoms in the primitive cell, and didn't keep that symmetry.", "The magnetic order is undecided, since the states that were compared may fill their orbitals differently.", "Against the structure on which the magnetic orders were first compared, the lowest one's relaxation strains the crystal by up to 3.3% and shifts atoms by up to 0.12 Å."]}, "run_times": {"this_property": ["r²SCAN+U finite-difference Γ-point phonons with their ground state (20 atoms, 160 k-points, spin-polarised): 30 min on 16 vCPUs (Intel Xeon).", "r²SCAN+U single point with Berry-phase polarisation, 31 runs (20 atoms, 240 k-points, spin-polarised): 22 s to 1.8 min each on 16 vCPUs, summing to 30 min.", "HSE06 single point (20 atoms, 36 k-points, spin-polarised): 7.0 min on 16 vCPUs (Intel Xeon).", "HSE06 DFPT permittivity and Born charges with their ground state (20 atoms, 36 k-points, further k-points of its own for the field's response, spin-polarised): 6.4 min on 32 vCPUs (Intel Xeon).", "PBEsol+U single point, 4 runs (20 atoms, spin-polarised): from 9 s (24 k-points, light settings) to 20 s (48 k-points) on 4 vCPUs (AMD EPYC), summing to 56 s.", "PBEsol+U single point, 2 runs (20 atoms, spin-polarised): 22 s (192 k-points) and 22 s (160 k-points) on 16 vCPUs (AMD EPYC).", "PBEsol+U search for the lowest filling of the orbitals, 2 runs (20 atoms, 18 k-points, spin-polarised, light settings): 11 to 13 s each on 4 vCPUs (AMD EPYC).", "PBEsol+U relaxation (20 atoms, 72 k-points, spin-polarised, 10 steps): 24 s on 16 vCPUs (AMD EPYC).", "PBEsol+U single point with band energies, 2 runs (20 atoms, 160 k-points, spin-polarised): 22 s (bands at 52 k-points) and 31 s (bands at 288 k-points) on 16 vCPUs (AMD EPYC).", "PBEsol+U DFPT Γ-point phonons, permittivity and Born charges with their ground state (20 atoms, 160 k-points, further k-points of its own for the field's response, spin-polarised): 6.5 min on 16 vCPUs (Intel Xeon).", "Together these used 24 vCPU-hours."]}}